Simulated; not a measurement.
{"formula": "Ag2Nb(S2)(P2S6)", "space_group": "Pnma", "property": "relaxed structure and ground state", "method": {"name": "PBEsol", "program": "dft", "in_general": "The crystal is relaxed with density functional theory in a plane-wave PAW code, using PBEsol, a GGA functional, with spin. DFT starts from a learned potential's guess (PET-MAD or PET-OMat) where that lies near the starting structure, and from the starting structure too where the guess goes far. A few collinear magnetic orders are tried wherever a moment survives, and the relaxation keeps the starting symmetry unless such an order lowers it. All this is at 0 K, for perfectly ordered crystals, without zero-point energy, spin–orbit coupling, a Hubbard U or long-range dispersion forces."}, "structure": {"cell": {"a": 12.104, "b": 26.313, "c": 6.742}, "sites": [["Ag", "8d", 0.0669, 0.0514, 0.0116], ["Ag", "8d", 0.1595, 0.0385, 0.5522], ["Nb", "8d", 0.1413, 0.6954, 0.9774], ["P", "8d", 0.114, 0.6061, 0.3189], ["P", "8d", 0.1689, 0.6066, 0.6379], ["S", "4c", 0.0268, 0.25, 0.0459], ["S", "4c", 0.1904, 0.25, 0.5049], ["S", "4c", 0.2874, 0.25, 0.7489], ["S", "4c", 0.4311, 0.25, 0.2083], ["S", "8d", 0.0131, 0.6654, 0.2604], ["S", "8d", 0.0285, 0.6222, 0.7925], ["S", "8d", 0.0355, 0.5366, 0.2958], ["S", "8d", 0.2545, 0.5396, 0.6865], ["S", "8d", 0.2311, 0.1665, 0.1906], ["S", "8d", 0.2523, 0.621, 0.1575]], "relaxed_in": "PBEsol", "starting_structure": "a measured one from the Crystallography Open Database", "before_relaxation": {"space_group": "Pnma", "cell": {"a": 12.219, "b": 26.372, "c": 6.752}, "sites": [["Ag", "8d", 0.0848, 0.0546, 0.0133], ["Ag", "8d", 0.1493, 0.0437, 0.5078], ["Nb", "8d", 0.1325, 0.6956, 0.9667], ["P", "8d", 0.1068, 0.6064, 0.3074], ["P", "8d", 0.1576, 0.6071, 0.6257], ["S", "4c", 0.0351, 0.25, 0.0604], ["S", "4c", 0.2002, 0.25, 0.4996], ["S", "4c", 0.2977, 0.25, 0.7404], ["S", "4c", 0.4388, 0.25, 0.1957], ["S", "8d", 0.005, 0.6645, 0.251], ["S", "8d", 0.0188, 0.6228, 0.7765], ["S", "8d", 0.0309, 0.5375, 0.2804], ["S", "8d", 0.2346, 0.5393, 0.6737], ["S", "8d", 0.2417, 0.1659, 0.1764], ["S", "8d", 0.2434, 0.6213, 0.1479]]}}, "values": {"volume_Å3_per_atom": 20.65, "density_g_per_cm3": 3.88, "formation_energy_eV_per_atom": -0.415, "band_gap_eV": 1.45, "least_direct_gap_eV": 1.51, "magnetic_order": "none"}, "measured": ["The calculation began from the structure of COD 1509676 (Wu and Bensch, Journal of Solid State Chemistry, 2008, doi:10.1016/j.jssc.2008.11.017)."], "notes_on_the_results": {"notes": ["Relaxed Ag₂Nb(S₂)(P₂S₆): space group Pnma, 104 atoms in the primitive cell, 20.65 Å³ per atom, 3.88 g/cm³", "Neighbours: Ag1 has 4 S (3 at 2.45 to 2.56 and 1 at 3.03 Å) and 1 Ag at 3.16 Å [AgS₄, with angles of 73 to 145°]. Ag2 has 5 S (4 at 2.52 to 2.68 and 1 at 3.02 Å) [distorted AgS₅ square pyramid]. Nb has 8 S at 2.47 to 2.67 Å and 1 Nb at 2.87 Å. P1 and P2 have 3 S at 2.02 to 2.07 Å and 1 P at 2.25 Å. S1, S2, S3 and S4 have 1 S at 2.02 Å and 2 Nb at 2.47 to 2.50 Å. S5 and S9 have 1 P at 2.02 Å and 1 Nb at 2.58 to 2.59 Å (P–S–Nb 90 to 91°). S6 and S10 have 1 P at 2.03 to 2.04 Å, 1 Ag at 2.52 to 2.56 Å and 1 Nb at 2.67 Å. S7 has 1 P at 2.07 Å and 4 Ag (2 at 2.45 to 2.57 and 2 at 3.02 to 3.03 Å). S8 has 1 P at 2.07 Å and 3 Ag (1 at 2.48, 1 at 2.52 and 1 at 2.68 Å).", "DFT ends in this structure both from the starting structure and from a learned potential's guess.", "Formation energy: −0.415 eV per atom, from fcc Ag (space group Fm-3m), bcc Nb (space group Im-3m), black P (space group Cmce; measured enthalpies usually start from red P or else from white P, which lies higher) and orthorhombic S₈ (space group Fddd).", "Magnetism: no moments survive from a start with parallel spins.", "Band gap (PBEsol): 1.45 eV, indirect, from Γ to a point near k = (0.11, 0, 0.21). At their nearest, the two edges' k-points lie 0.20 Å⁻¹ apart. The least direct gap is 1.51 eV, at a point near k = (0.03, 0, 0.15). Here k is in the reciprocal axes of the conventional cell."]}, "run_times": {"this_calculation": ["The learned potential PET-MAD, first guess at the structure, which DFT may not use (104 atoms): 31 s on 4 vCPUs (AMD EPYC).", "PBEsol single point, 3 runs (104 atoms): from 42 s (6 k-points, spin-polarised) to 86 s (24 k-points) on 16 vCPUs, summing to 3.2 min.", "PBEsol relaxation, 2 runs (104 atoms, 6 k-points): 77 s (8 steps) and 99 s (10 steps) on 16 vCPUs (AMD EPYC).", "PBEsol single point with band energies, 3 runs (104 atoms, 6 k-points): from 62 s (bands at 21 k-points) to 1.9 min (bands at 20 k-points) on 16 vCPUs, summing to 4.1 min.", "Together these used 2.8 vCPU-hours."]}}